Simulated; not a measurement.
{"step": "CH2CCH* + O* → CHCCH* + OH*", "face": "Mo(110)", "about": "Part of a network of reactions for the thermal atomic layer deposition of Mo on itself. The slab was cut from the crystal at rev-vdW-DF2's lattice (a = 3.149 Å), and is 6.7 Å thick, with its lowest 50% of atoms held. In rev-vdW-DF2's tests of this slab with Cl, CO and an adatom, a finer k-mesh than the energies' moved an energy of adsorption by up to 0.03 eV (1.5%), a wider cell (where the site was the same) by 0.02 eV (0.8%), and more held layers by 0.02 eV (0.9%), where the percentages are of those energies' mean size. ", "method": "Plane-wave PAW DFT in our DFT code. rev-vdW-DF2 made the structures and vibrations, from starts that learned potentials proposed, and r²SCAN+rVV10, optB88-vdW and RPBE are single points on those structures. optB88-vdW is close kin to rev-vdW-DF2, so their agreement shows little, and RPBE has no dispersion, so it binds large fragments too weakly. A star marks what is adsorbed. Each fragment is alone in its cell on a clean face, where a film that grows is crowded and rough. Energies are electronic, with no zero-point energy unless they say so. The slab is Mo64, with its lowest 32 atoms held, in a cell of 1.12 nm² by 22.5 Å, with a dipole correction. Its k-mesh is 2×2 shifted for structures and 3×3 for energies, which are extrapolated from a Gaussian smearing of 0.2 eV. Each energy had a search for lower electronic states. rev-vdW-DF2's also tested for a magnet, and the other methods have spin only where it found one. Wavenumbers are with the slab held still, so by the reduced mass the stretch of a bond to one of its atoms is too low, by up to about half where that atom is much the lighter. Reactants and products are each at their lowest found, and apart, from runs that aren't among those timed here. Atoms count as bonded within 1.22 times the sum of their covalent radii plus 0.1 Å, and hollows of different stacking aren't told apart.", "search": "The learned potential PET-MAD began 18 scans and 40 guesses with the bonds half made, and refined the lowest, which it also tried at 24 other places. Another learned potential climbed from 32 copies of the lowest tops. DFT tried 2 of the lowest paths, and a lower one may exist. Moves between sites and conformers are taken to be faster than the step. One calculator jumped between all these structures, which is the likely cause of any warning on its trajectory's energy.", "known_errors": ["Against 15 barriers of small molecules on Ru, Rh, Ir and NiAl, derived from measurements (three are those of functionals that match molecular beams, one of them RPBE), the mean absolute error was 0.41 eV (46% of the mean size) in rev-vdW-DF2, 0.50 (55%) in r²SCAN+rVV10, 0.35 (39%) in optB88-vdW and 0.16 (18%) in RPBE. On average rev-vdW-DF2 put the 7 from the gas 0.56 eV (77%) too low, the 5 splittings on the surface 0.29 eV (31%) too low and the 3 recombinations 0.28 eV (22%) too high. In rev-vdW-DF2, 29 differences between them of over 0.2 eV (0.87 on average) were 58% off, and 86% had the right sign. So rev-vdW-DF2 missed our pass mark (0.2 eV and 25%, with differences under 50% off and 85% right in sign). RPBE met it. Trends between faces are barely tested. No measured case had a halogen, a precursor or a large ligand, or was on Mo or a silicide.", "A random 162 steps were searched again on PET-MAD alone, about three times as hard and from another seed. In rev-vdW-DF2 its top was over 0.1 eV lower (about 14% of a typical barrier) in 24, and that much higher in 11. Only 10 of the lower ones were converged saddles that lead to the products, and those were at most 0.5 eV lower.", "As a test of the program alone, VASP made r²SCAN+rVV10 single points on the same structures for 1099 steps of smaller fragments without spin. Its barriers differed from our DFT code's by a mean 0.004 eV (0.6% of their mean size), and by at most 0.03."], "outcome": "The top is a saddle that was converged on DFT's forces, with a negative curvature along its mode. DFT relaxations from its two sides gave the structures before and after it. Those could stop at 0.05 eV/Å, so either may be a shelf and no true minimum.", "top_above_the_reactants_eV": {"rev-vdW-DF2": 1.54, "r²SCAN+rVV10": 1.55, "optB88-vdW": 1.67, "RPBE": 1.72, "range": "0.18 eV, 11% of their mean size (0.13 eV without RPBE)"}, "reaction_energy_eV": {"rev-vdW-DF2": 0.79, "r²SCAN+rVV10": 0.75, "optB88-vdW": 0.87, "RPBE": 0.94, "range": "0.19 eV, 23% of their mean size (0.12 eV without RPBE)", "signs": "agree"}, "rates": {"about": "By transition-state theory, at kT/h over the highest in free energy of the top and the two sides, with no tunnelling, diffusion or count of equivalent paths. Where two fragments meet, a constant is per site, and is to be multiplied by both coverages. The adsorbate's atoms vibrate harmonically on a rigid slab, with imaginary modes and those under 50 cm⁻¹ raised to that, which understates the entropy of what is loosely bound.", "°C": [200, 300, 400], "forward": {"rev-vdW-DF2_zero_point_change_to_the_top_eV": -0.18, "rev-vdW-DF2_prefactor_over_the_top_at_300_°C_per_s": "5.3e+12", "log10_rate_constant_per_s": {"rev-vdW-DF2": [-1.8, 0.8, 2.6], "r²SCAN+rVV10": [-1.9, 0.7, 2.5], "optB88-vdW": [-3.2, -0.4, 1.6], "RPBE": [-3.7, -0.8, 1.3], "range": [1.9, 1.6, 1.3], "range_without_RPBE": [1.4, 1.2, 1.0]}}, "backward": {"rev-vdW-DF2_zero_point_change_to_the_top_eV": -0.15, "rev-vdW-DF2_prefactor_over_the_top_at_300_°C_per_s": "6.4e+12", "log10_rate_constant_per_s": {"rev-vdW-DF2": [6.3, 7.5, 8.3], "r²SCAN+rVV10": [5.8, 7.1, 7.9], "optB88-vdW": [5.8, 7.0, 7.9], "RPBE": [6.1, 7.3, 8.1], "range": [0.5, 0.5, 0.4], "range_without_RPBE": [0.5, 0.5, 0.4]}}}, "in_rev-vdW-DF2": {"apart": {"CH2CCH*": "C to 3 Mo (×2); C to 1 Mo", "O*": "O to 3 Mo", "CHCCH*": "C to 3 Mo (×3)", "OH*": "O to 3 Mo"}, "along_the_path": {"before": {"eV_against_the_top_on_the_structures_mesh": -1.28, "parting_C4–H5_Å": 1.1, "forming_H5–O7_Å": 3.04, "bonded": "C to 3 Mo (×2); C to 2 Mo; O to 3 Mo"}, "top": {"eV_against_the_top_on_the_structures_mesh": 0.0, "parting_C4–H5_Å": 1.52, "forming_H5–O7_Å": 1.24, "bonded": "C to 3 Mo (×3); H to 1 Mo; O to 3 Mo"}, "after": {"eV_against_the_top_on_the_structures_mesh": -0.73, "parting_C4–H5_Å": 3.09, "forming_H5–O7_Å": 0.97, "bonded": "C to 3 Mo (×3); O to 3 Mo"}}, "at_the_top": {"bonds_to_the_slab_Å": {"C1–Mo(s)": [2.21, 2.25, 2.3], "C3–Mo(s)": [2.13, 2.16, 2.21], "C4–Mo(s)": [2.32, 2.35, 2.39], "H5–Mo(s)": [2.09], "O7–Mo(s)": [2.1, 2.15, 2.21]}, "own_bonds_Å": {"C1–H2": 1.1, "C1–C3": 1.47, "C3–C4": 1.46, "C4–H6": 1.1, "H5–O7": 1.24}, "bader_charge_e": -2.43, "bader_charges_e": {"C1": -0.62, "H2": 0.07, "C3": -0.6, "C4": -0.62, "H5": 0.41, "H6": 0.07, "O7": -1.13}, "work_function_eV": {"clean": 4.84, "with_it": 4.55}, "d_band_centre_of_the_bonded_atoms_when_clean_eV": -0.21, "largest_move_of_a_slab_atom_Å": 0.19, "wavenumbers_cm-1": "1462i 227 267 313 333 375 382 423 451 490 520 679 701 813 855 1005 1105 1148 1288 2953 2964", "structure_Å": "C1 0.00 0.00 1.55; H2 -0.09 -0.44 2.56; C3 0.03 1.46 1.40; C4 -1.00 2.45 1.71; H5 -1.16 3.95 1.65; H6 -1.43 2.40 2.73; O7 -1.80 4.99 1.38; Mo(s) -0.37 -1.75 0.09; Mo(s) -1.49 0.79 0.07; Mo(s) 1.52 0.64 0.07; Mo(s) 0.55 3.17 0.11; Mo(s) -2.39 3.32 0.07; Mo(s) -3.20 5.94 0.07; Mo(s) -0.40 5.82 0.07"}}, "run_times": ["a search for a fragment's poses with the learned potential PET-MAD (70 atoms): 147 s on 16 vCPUs (Intel Xeon).", "a search for a step's saddles with the learned potential PET-MAD (71 atoms): 886 s on 16 vCPUs (AMD EPYC).", "rev-vdW-DF2 search for a saddle and its ends in our DFT code, with the learned potential PET-MAD choosing the steps (71 atoms): 821 s on 16 vCPUs (AMD EPYC).", "rev-vdW-DF2 relaxation of a slab in our DFT code (64 atoms): 29 s on 16 vCPUs (AMD EPYC).", "rev-vdW-DF2 single point on a slab in our DFT code, with a search for lower electronic states, 3 runs (64 to 71 atoms): 19 to 242 s each on 16 vCPUs (AMD EPYC).", "r²SCAN+rVV10 single point on a slab in our DFT code, with a search for lower electronic states, 2 runs (64 to 71 atoms): 123 to 156 s each on 16 vCPUs (AMD EPYC).", "optB88-vdW single point on a slab in our DFT code, with a search for lower electronic states, 2 runs (64 to 71 atoms): 37 to 50 s each on 16 vCPUs (AMD EPYC).", "RPBE single point on a slab in our DFT code, with a search for lower electronic states, 2 runs (64 to 71 atoms): 32 to 42 s each on 16 vCPUs (AMD EPYC).", "searches for saddles and their ends with a learned potential, and not DFT (71 atoms): 19 s on one shared H100.", "rev-vdW-DF2 force constants of an adsorbate by finite differences in our DFT code, 2 runs (71 atoms): 232 to 360 s each on 16 vCPUs (AMD EPYC)."]}